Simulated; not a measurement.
{"formula": "AgCuZnSnTe4", "space_group": "I-4", "property": "surface energy and work function", "of": {"face": "(0 0 1)", "terminations": ["AgCu, with 2 Te at 1.48 Å beneath it as cut", "2 Te, with ZnSn at 1.62 Å beneath it as cut"]}, "method": {"name": "r²SCAN+rVV10 on a slab", "program": "dft", "known_error": "In our r²SCAN tests, work functions were 0.2 eV too low on average and up to 0.7 (37 faces of 16 crystals), and five elements' mean surface energies within 21% of measurement; compounds' are untested."}, "notes": ["The surface stress is rough: in our test on one face of a metal, it went from 0.8 to 1.9 N/m with the mesh and the thickness.", "The cut breaks 5.2 Ag–Te (2.75 Å) and 5.2 Cu–Te (2.55 Å) bonds per nm², for the two new faces together.", "The slab's two sides differ, so its energy and stress are their means, and any pair of numbers is in the order of the terminations.", "The slab is bare and stoichiometric. A learned potential (PET-OMat) chose its cut and starting positions, from which r²SCAN+rVV10 relaxed it, with its middle held. A reconstruction may have been missed, and no other thickness was tried.", "The values leave out spin–orbit coupling.", "The remaining notes are on the crystal's structure and ground state.", "r²SCAN+rVV10 puts Cu's and Ag's filled d levels too high, so such a compound's gap is typically 0.6 to 1.1 eV too narrow, and can close."], "caution": "Some of these results are doubtful; see the notes after them.", "values": {"mean_surface_energy_J_per_m2": 0.58, "work_function_eV": [4.73, 4.83], "mean_tensile_surface_stress_averaged_over_directions_N_per_m": 0.4, "outer_atoms_move_out_from_slab_middle_A": [{"Ag": {"least": -2.22, "greatest": -0.75}, "Cu": {"least": -2.66, "greatest": -1.01}}, {"Te": {"least": -0.11, "greatest": 0.12}}]}, "structure": {"cell": {"a": 6.198, "c": 12.423}, "sites": [["Ag", "2a", 0, 0, 0], ["Cu", "2b", 0, 0, 0.5], ["Zn", "2c", 0, 0.5, 0.25], ["Sn", "2d", 0, 0.5, 0.75], ["Te", "8g", 0.2263, 0.2468, 0.3807]], "relaxed_in": "r²SCAN+rVV10", "starting_structure": "a calculated one from the Open Quantum Materials Database", "slab": {"atoms": 48, "thickness_A": 18.6, "surface_cell": {"a": 8.77, "b": 8.77, "gamma": 90.0}}}, "ground_state": {"method": "r²SCAN+rVV10", "program": "dft", "energy_above_hull_meV_per_atom": 26, "magnetic_order": "none"}, "notes_on_the_results": {"notes": ["Relaxing forms new Cu–Zn bonds of 2.46 Å, and doubles the face's cell.", "It moves Cu atoms by up to 2.8 Å, so the values are of a face that has rearranged, and may no longer end as it was cut.", "Another cut of this face gives 0.54 J/m², as the mean of its two sides.", "Another cut of this face gives 0.59 J/m², as the mean of its two sides."]}, "run_times": {"this_property": ["The learned potential PET-OMat, first guess at the structure, which DFT may not use (8 atoms): 16 s on 4 vCPUs (Intel Xeon).", "The learned potential PET-OMat, screening and relaxations of candidate slabs, 3 runs (at most 112 atoms): from 57 s (1 face) to 3.9 min (14 faces) on 16 vCPUs (Intel Xeon), summing to 5.9 min.", "r²SCAN+rVV10 relaxation in a fixed cell, 6 runs (cell with vacuum): from 98 s (24 atoms, 25 k-points, 5 steps) to 8.6 min (48 atoms, 20 k-points, 12 steps) on 16 vCPUs (AMD EPYC), summing to 27 min.", "r²SCAN+rVV10 single point, 11 runs: from 68 s (8 atoms, 864 k-points) to 4.9 min (48 atoms, 45 k-points, cell with vacuum) on 16 vCPUs (AMD EPYC), summing to 27 min.", "r²SCAN+rVV10 single point with band energies, 4 runs (cell with vacuum): from 3.2 min (24 atoms, 72 k-points, bands at 20 k-points) to 4.8 min (48 atoms, 45 k-points, bands at 17 k-points) on 16 vCPUs (AMD EPYC), summing to 16 min.", "Together these used 20 vCPU-hours.", "These runs were for 6 cuts of its faces together."]}}